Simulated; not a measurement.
{"formula": "BaLaCuTe2Se", "space_group": "Cmcm", "property": "lattice thermal conductivity", "of": {"temperature_K": 300}, "method": {"name": "the phonons' Boltzmann equation with three-phonon, four-phonon and isotope scattering, and wave-like tunnelling between branches, on forces from r²SCAN+rVV10", "program": "The DFT code, phono3py 4.13 and FourPhonon 1.3, with our own scripts for the force constants", "known_error": "In our tests near 300 K, some in PBEsol, crystals that were too anharmonic for this method or had imaginary modes came out at 0.3 to 4 times the measured value."}, "notes": ["The crystal is taken as perfectly ordered, and any mixing of its elements on one kind of site, as in a solid solution, would usually lower the conductivity, and greatly if their masses differ widely.", "Wavevectors q are in the reciprocal axes of the conventional cell.", "The values leave out spin–orbit coupling.", "The remaining notes are on the crystal's structure and ground state.", "r²SCAN+rVV10 puts Cu's and Ag's filled d levels too high, so such a compound's gap is typically 0.6 to 1.1 eV too narrow, and can close.", "With spin–orbit coupling a gap in r²SCAN+rVV10 is usually too narrow, so it needn't be nearer the real one than the gap without."], "caution": "Some of these results are doubtful; see the notes after them.", "structure": {"cell": {"a": 4.448, "b": 14.692, "c": 11.268}, "sites": [["Ba", "4c", 0, 0.272, 0.25], ["La", "4a", 0, 0, 0], ["Cu", "4c", 0, 0.5324, 0.25], ["Te", "8f", 0, 0.3542, 0.5698], ["Se", "4c", 0, 0.9379, 0.25]], "relaxed_in": "r²SCAN+rVV10", "starting_structure": "a calculated one from the Open Quantum Materials Database"}, "values": {"conductivity_W_per_m_K": null}, "ground_state": {"method": "r²SCAN+rVV10", "program": "dft", "energy_above_hull_meV_per_atom": 7, "magnetic_order": "none"}, "notes_on_the_results": {"notes": ["The conductivity isn't settled, since at 300 K the calculated widths of its phonons are on average 22.6% of their frequencies, counting none as over 100%, and we trust this perturbation theory only up to 8%. Without four-phonon scattering, whose calculated rates are unsure once they are so high, the mean width would be 13.6%. The fitted force constants give no imaginary phonon.", "The solution itself came to 0.60 W/(m K), as a mean over directions. That and the figures below may be far off, and count as no values. In our tests, crystals that were too anharmonic mostly came out at 0.4 to 0.9 times their measured conductivities, but CuI at 4 times. The force constants were fitted to the forces in 118 randomly displaced supercells, with Born charges found by perturbation theory with r²SCAN.", "By direction, the solution came to 0.57 W/(m K) along a, 0.54 along b and 0.70 along c.", "The heat capacity is 1.32 MJ/(m³ K). In displacements as large as classical thermal motion's, the cubic forces are 21% of the harmonic ones. The strongest bonds set that figure, which says little of a loosely held atom. Over all the modes, most of which carry little heat, the phonons' widths are on average 22.6% of their frequencies, and would be 13.6% without four-phonon scattering. Four-phonon collisions make 21% of the scattering of those that carry the heat.", "Half of the heat is carried by phonons below 26 cm⁻¹, and nine tenths below 113, in a spectrum that reaches 204. Half is carried by free paths of over 14 nm, in modes that hold 0.45% of the heat capacity. Half is carried by phonons that are faster than 1.8 km/s, and half by those that live longer than 9.2 ps. These medians follow whichever modes still carry the heat, so more scattering can raise them.", "By frequency, in steps of 20 cm⁻¹ from zero, the shares of the heat are 31, 31, 14, 8, 5, 3, 2, 2 and 1%, with 4% above 180. By branch, counted from the lowest at each wavevector, the first 6 carry 28, 13, 21, 0, 1 and 4%, and the other 30 together 33%.", "These are the 8 modes with the largest shares of the heat on this mesh of 750 wavevectors, each with its number of equivalent wavevectors, its frequency, speed and lifetime, and their joint share: branch 3 at q = (0, 1/5, 0), ×2, 14 cm⁻¹, 3.1 km/s, 60 ps, 6.1%; branch 3 at q = (0, 0, 1/5), ×2, 22 cm⁻¹, 3.4 km/s, 33 ps, 5.8%; branch 3 at q = (0, 1/5, 1/5), ×4, 26 cm⁻¹, 3.3 km/s, 22 ps, 5.5%; branch 1 at q = (1/15, 0, 0), ×2, 10 cm⁻¹, 2.0 km/s, 69 ps, 3.4%; branch 1 at q = (0, 1/5, 1/5), ×4, 14 cm⁻¹, 1.6 km/s, 47 ps, 3.0%; branch 2 at q = (0, 0, 1/5), ×2, 12 cm⁻¹, 2.0 km/s, 42 ps, 2.6%; branch 1 at q = (0, 0, 1/5), ×2, 12 cm⁻¹, 1.9 km/s, 39 ps, 2.3%; branch 1 at q = (1/15, 1/5, 1/5), ×8, 16 cm⁻¹, 1.8 km/s, 15 ps, 2.0%. The modes nearest Γ also stand for the longer waves that the mesh misses, so their shares, and those of the lowest frequencies, depend on the mesh. The four-phonon rates are sampled at random, so the lifetime and share of a mode that is scattered mostly that way can be far off.", "It would be 39% higher without four-phonon scattering, 1% higher with one isotope of each element, and the same by relaxation times, which treat every collision as resisting the flow. Tunnelling between modes gives 28% of it, or 0.17 W/(m K), which is left out of the shares of the heat above. Our own correction for the longest sound waves, which phono3py's mesh samples poorly, gives 11% of the conductivity. In grains of 100 nm, whose walls scatter every phonon, it is 0.49 W/(m K), or 82% as much. That includes 0.17 W/(m K) of tunnelling, which was calculated again with the walls' scattering added to the modes' widths. Of the heat in those grains, tunnelling aside, half is carried below 38 cm⁻¹ and nine tenths below 141, and the lowest three branches carry 51%. With tunnelling, the conductivity within such a grain is 0.52 W/(m K) along a, 0.42 along b and 0.55 along c. Tunnelling isn't calculated again for the mean values without four-phonon scattering and with one isotope of each element, but is held at 0.17 W/(m K).", "By the fitted force constants, the lowest optical mode at Γ is 39 cm⁻¹, moving the atoms mostly along a, with 94% of its kinetic energy on Cu; and the lowest mode of the waves that double the cell, at q = (0, 0, 1/2), is 29 cm⁻¹, moving the atoms mostly along b, with 39% of its kinetic energy on Te, 24% on Ba, 21% on La and 10% on Se. Under 40 cm⁻¹ the fit can be off by tens of cm⁻¹, and can hide a weak instability. A mode can be low because its atoms are heavy, so these shares needn't show which atom is held most loosely.", "At 300 K its phonons are strongly damped. Heat then also shifts their frequencies, which is left out, and can change the value by a third or more.", "A separate calculation of its harmonic spectrum, by frozen waves, found no imaginary mode at its own wavevectors."]}, "run_times": {"this_property": ["Drawing of randomly displaced supercells: 1 s on 4 vCPUs (AMD EPYC).", "r²SCAN+rVV10 single point, 122 runs: from 13 s (36 atoms, 2×2×2 k-mesh) to 61 s (60 atoms, 12 k-points) on 16 vCPUs (AMD EPYC), summing to 51 min.", "r²SCAN DFPT permittivity and Born charges with their ground state (12 atoms, 80 k-points, further k-points of its own for the field's response): 77 s on 16 vCPUs (AMD EPYC).", "phono3py and FourPhonon, phonon Boltzmann transport with three-phonon scattering and randomly sampled four-phonon processes, after a fit of force constants to given forces (12 atoms, 750 three-phonon q-points): 3.2 min on 16 vCPUs (Intel Xeon).", "Together these used 15 vCPU-hours."]}}